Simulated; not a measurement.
{"material": "amorphous SiO₂/largely crystalline HfO₂ with an oxide layer of 50% Sn and 50% W, at 10.9×10¹⁴ cations/cm²", "family": "thinner and thicker dipole layers between amorphous silica and largely crystalline hafnia", "design": {"dopant": "W", "codopant": "Sn", "share": 50, "cations": 12}, "added_cations_1e14_per_cm2": {"Sn": 5.44, "W": 5.44}, "method": "Learned potentials made this structure. NEP89 quenched the two films, and PET-MAD relaxed them, and then, with every mass set to 25 u, melted the middle of the stack at 5000 K, held it at 3200 K for 4.5 ps, cooled it to 1400 K in 9 ps and then to 100 K, and relaxed it. r²SCAN at 500 eV (PAW, Γ point, dipole correction) then relaxed it for up to 12 steps, towards 0.12 eV/Å. Atoms tagged 0 stayed where the potentials put them, and those tagged 2 moved as one body. The undoped stacks' and crystalline oxides' values were calculated beforehand in the DFT code, with the same PAW files. A threshold shift is the vacuum step of a blank, which is the same stack with a layer of HfO₂, less this stack's. The blank's layer has as many cations as this one. What HSE06 adds to the blank is taken from a blank with eight. No cell was tested for whether bonds still join the silica to the hafnia.", "check_against_measurements": "At this dose the method failed its check. With La, Al and Y, mean shifts from the blank were 0.37 V off, where predicting no shift gives 0.29, though the three came out in the measured order. From the stack with no layer, which wasn't the check's zero, they were 0.20 V off. The measured values were interpolated or scaled from other doses, and the other elements and quantities are unchecked at this one. No measured shift was compared for Sn. No measured shift was compared for W.", "limits": "There is no silicon channel, gate metal or fixed charge, and the layer was put at the interface by hand. The potentials have no explicit long-range electrostatics. PET-MAD's energies favour large dipoles more than r²SCAN's do, so it probably exaggerates differences between layers. The slab's free faces can set its gap. The melt's height is fixed by an assumed volume for each oxide, which the added thickness mostly repeats.", "note": "This is one small glass. Its step scatters from glass to glass by 0.6 to 1.2 V, depending on the layer, so only the mean of many is a prediction. A state's shares are as the DFT code divides it among the atoms, and another division would give other shares.", "zero_of_the_shifts": "The blank only adds HfO₂ to HfO₂, which should shift nothing, yet its vacuum step lies 0.41 ± 0.05 V from that of the stack with no layer, for an unknown cause. So the zero of these shifts is unsure by about that much, and those from the blank were mostly more negative than the measured ones.", "threshold_shift_of_all_cells_V": {"mean": -0.424, "standard_error": 0.084, "cells": 115, "mean_from_the_stack_with_no_layer": -0.031}, "r2SCAN": {"vacuum_step_hafnia_less_silica_eV": -1.606, "slab_gap_eV": 2.749, "highest_filled_state_shares": {"O": 0.97, "Si": 0.0, "Hf": 0.0, "W": 0.03, "Sn": 0.0}, "lowest_empty_state_shares": {"O": 0.39, "Si": 0.0, "Hf": 0.04, "W": 0.55, "Sn": 0.02}, "threshold_shift_V": 0.136, "largest_force_left_eV_per_angstrom": 0.092, "dopants": {"Sn": {"effective_coordination_number": 5.2, "oxygen_bond_angstrom": 2.039, "share_of_its_oxygens_on_Si": 0.3, "share_of_its_oxygens_on_Hf": 0.33}, "W": {"effective_coordination_number": 4.25, "oxygen_bond_angstrom": 1.819, "share_of_its_oxygens_on_Si": 0.0, "share_of_its_oxygens_on_Hf": 0.41}}, "Si_O_Si_bridges": 44, "oxygens_on_one_Si": 8, "O_O_bonds": 0}, "structure_from_the_learned_potentials": {"cell_angstrom": [10.5, 10.5, 32.0], "elements": "O O O O O Si Si O Si Si Si O Si Si O O O Si O Si Si O O Si Si Si O O O O O Si O O O O O O O O Si O O O Si O O O O O O O O Si O O O Si Si O Si Si Si O Si O Si O O O O O Hf O O O Hf O Hf O O O O O O O Hf O O O Hf Hf O O O O Hf O O O O O O Hf Hf O Hf O Hf O O Hf O O Hf Hf O O Hf O Hf O Hf O Hf O Hf O O Hf O Hf O O Hf O O O O O O O Hf Hf O W W O O O Sn O O O Sn O O O O O O O O O O W O Sn O W O Sn W O O Sn O O Sn O O O O W O O", "tags": "101011000000111100101101001100010011001110100001010111001011010010110110211222221212112212212221212111111112222111222112211211122212121221211211111111111111111111111111111111111111111111", "positions_angstrom": [[10.14, 7.655, 10.963], [6.463, 9.793, 5.37], [8.401, 6.374, 12.256], [7.145, 3.904, 5.751], [6.706, 4.524, 12.591], [9.302, 0.877, 9.12], [5.062, 9.721, 6.208], [4.737, 3.018, 6.294], [2.286, 0.317, 6.288], [1.471, 7.931, 7.557], [6.609, 5.971, 8.643], [3.157, 4.156, 8.024], [2.139, 5.805, 11.873], [9.754, 6.142, 11.419], [1.22, 8.092, 9.104], [2.79, 7.205, 14.79], [5.326, 6.929, 8.269], [5.747, 4.28, 6.486], [2.47, 7.354, 11.952], [3.699, 2.698, 7.484], [0.414, 8.883, 10.237], [5.283, 3.277, 10.909], [3.79, 0.089, 5.652], [6.098, 3.056, 12.319], [8.681, 3.822, 6.319], [6.807, 9.943, 8.638], [9.856, 10.047, 9.87], [4.156, 9.174, 12.029], [4.597, 8.189, 6.098], [6.177, 4.528, 8.037], [0.676, 4.201, 8.663], [4.258, 2.207, 10.264], [8.748, 3.639, 7.939], [8.982, 10.395, 5.431], [0.563, 5.564, 12.256], [6.71, 5.983, 10.265], [1.889, 9.407, 7.0], [8.011, 6.479, 7.923], [9.701, 2.277, 9.872], [7.679, 0.766, 9.06], [2.183, 4.103, 9.337], [4.516, 2.015, 8.703], [7.351, 2.032, 12.252], [9.978, 0.842, 7.647], [9.97, 1.032, 6.031], [5.452, 10.163, 7.747], [8.366, 7.775, 5.608], [2.692, 2.806, 10.252], [2.732, 6.909, 7.305], [1.629, 9.645, 10.987], [0.962, 0.732, 5.424], [6.102, 9.766, 17.614], [1.795, 9.412, 13.452], [2.561, 8.957, 12.11], [9.45, 2.54, 5.672], [2.49, 1.681, 7.161], [6.608, 9.934, 12.534], [7.912, 9.303, 5.949], [5.465, 9.958, 11.404], [6.196, 9.345, 10.037], [9.066, 6.73, 6.663], [6.872, 5.957, 11.894], [4.341, 6.862, 6.959], [4.889, 5.607, 6.054], [0.408, 9.282, 14.352], [9.337, 5.275, 5.981], [9.716, 3.784, 9.235], [4.66, 0.826, 10.988], [0.046, 7.358, 6.993], [2.375, 5.349, 10.346], [9.396, 4.979, 10.3], [7.828, 9.237, 7.583], [9.531, 9.363, 25.09], [3.748, 5.928, 22.908], [10.028, 4.89, 15.384], [0.144, 0.614, 24.81], [6.863, 7.613, 26.181], [5.711, 2.363, 26.62], [4.272, 2.362, 25.1], [2.903, 9.355, 26.562], [1.492, 7.358, 17.133], [0.459, 5.864, 26.626], [3.517, 5.794, 18.046], [5.712, 5.867, 26.62], [3.767, 2.681, 16.13], [9.282, 2.584, 23.011], [6.864, 4.114, 26.186], [2.902, 5.858, 26.574], [4.049, 9.25, 23.009], [0.145, 4.112, 24.813], [9.528, 2.364, 25.093], [2.671, 7.793, 22.497], [2.866, 0.612, 24.615], [5.392, 4.112, 24.804], [2.903, 2.354, 26.579], [0.503, 2.303, 16.389], [9.53, 5.864, 25.089], [4.069, 2.411, 23.004], [0.46, 2.361, 26.63], [9.103, 0.573, 21.29], [6.723, 2.555, 22.499], [1.753, 9.661, 22.157], [2.163, 0.781, 17.757], [5.372, 2.477, 20.93], [10.287, 5.816, 20.892], [8.484, 8.758, 18.555], [10.455, 9.35, 21.243], [5.393, 7.61, 24.795], [4.274, 5.86, 25.1], [2.869, 7.6, 24.614], [8.15, 2.367, 26.558], [7.85, 7.637, 22.51], [5.019, 2.668, 13.444], [8.629, 5.75, 19.122], [1.612, 7.609, 26.199], [1.61, 4.108, 26.206], [8.119, 4.113, 24.601], [3.506, 8.467, 18.094], [10.396, 2.305, 21.359], [8.119, 0.618, 24.601], [6.86, 0.614, 26.183], [9.184, 5.816, 22.809], [3.336, 0.555, 22.418], [8.15, 9.364, 26.551], [5.113, 5.927, 21.306], [2.063, 2.188, 14.026], [7.448, 0.578, 22.538], [2.867, 4.101, 24.622], [0.46, 9.361, 26.627], [4.276, 9.36, 25.092], [6.836, 9.259, 22.759], [1.612, 0.61, 26.201], [0.892, 7.22, 21.902], [0.147, 7.614, 24.805], [7.847, 4.217, 22.501], [5.712, 9.363, 26.613], [8.151, 5.867, 26.553], [1.664, 2.053, 22.353], [8.121, 7.611, 24.598], [6.518, 7.413, 20.649], [6.547, 5.935, 22.777], [5.39, 0.614, 24.798], [2.664, 3.892, 22.539], [3.022, 8.726, 16.185], [3.783, 10.431, 15.667], [2.048, 1.736, 19.237], [7.62, 7.373, 19.092], [6.491, 4.526, 20.707], [2.271, 4.655, 15.826], [3.194, 3.178, 18.498], [4.591, 6.554, 14.175], [5.775, 6.903, 12.656], [6.8, 0.501, 15.129], [0.767, 2.979, 19.466], [7.915, 0.616, 13.502], [0.893, 4.388, 21.795], [1.164, 5.928, 19.4], [7.751, 8.485, 15.788], [8.819, 2.326, 14.604], [4.011, 4.162, 21.046], [8.535, 3.361, 17.35], [3.182, 5.14, 12.97], [3.456, 1.421, 20.423], [6.725, 2.212, 19.542], [5.444, 0.627, 21.697], [6.333, 9.422, 15.954], [1.125, 9.909, 15.726], [2.258, 1.203, 15.721], [1.204, 8.569, 19.627], [2.277, 7.342, 18.95], [9.122, 7.675, 20.845], [3.468, 3.556, 14.276], [9.589, 3.223, 15.903], [4.76, 4.934, 15.324], [9.655, 10.134, 13.749], [7.585, 3.918, 19.054], [9.454, 9.128, 22.983], [0.073, 7.703, 14.604], [1.09, 6.236, 15.496], [5.708, 4.176, 17.851], [0.896, 0.634, 20.214], [9.014, 3.863, 20.746], [6.473, 6.931, 17.888], [4.032, 4.274, 17.257], [3.458, 7.183, 20.59], [4.975, 8.149, 15.39]]}, "structure_after_r2SCAN": {"cell_angstrom": [10.5, 10.5, 32.0], "elements": "O O O O O Si Si O Si Si Si O Si Si O O O Si O Si Si O O Si Si Si O O O O O Si O O O O O O O O Si O O O Si O O O O O O O O Si O O O Si Si O Si Si Si O Si O Si O O O O O Hf O O O Hf O Hf O O O O O O O Hf O O O Hf Hf O O O O Hf O O O O O O Hf Hf O Hf O Hf O O Hf O O Hf Hf O O Hf O Hf O Hf O Hf O Hf O O Hf O Hf O O Hf O O O O O O O Hf Hf O W W O O O Sn O O O Sn O O O O O O O O O O W O Sn O W O Sn W O O Sn O O Sn O O O O W O O", "tags": "101011000000111100101101001100010011001110100001010111001011010010110110211222221212112212212221212111111112222111222112211211122212121221211211111111111111111111111111111111111111111111", "positions_angstrom": [[10.115, 7.68, 10.959], [6.463, 9.793, 5.37], [8.389, 6.379, 12.257], [7.145, 3.904, 5.751], [6.672, 4.554, 12.584], [9.283, 0.89, 9.11], [5.062, 9.721, 6.208], [4.737, 3.018, 6.294], [2.286, 0.317, 6.288], [1.471, 7.931, 7.557], [6.609, 5.971, 8.643], [3.157, 4.156, 8.024], [2.115, 5.856, 11.819], [9.738, 6.164, 11.411], [1.2, 8.09, 9.102], [2.678, 7.23, 14.696], [5.326, 6.929, 8.269], [5.747, 4.28, 6.486], [2.432, 7.406, 11.881], [3.699, 2.698, 7.484], [0.383, 8.901, 10.211], [5.241, 3.333, 10.868], [3.79, 0.089, 5.652], [6.058, 3.099, 12.269], [8.681, 3.822, 6.319], [6.807, 9.943, 8.638], [9.805, 10.044, 9.855], [4.116, 9.206, 12.005], [4.597, 8.189, 6.098], [6.177, 4.528, 8.037], [0.676, 4.201, 8.663], [4.236, 2.231, 10.254], [8.748, 3.639, 7.939], [8.982, 10.395, 5.431], [0.552, 5.606, 12.265], [6.718, 5.996, 10.26], [1.889, 9.407, 7.0], [8.011, 6.479, 7.923], [9.695, 2.281, 9.871], [7.661, 0.786, 9.036], [2.176, 4.11, 9.324], [4.516, 2.015, 8.703], [7.295, 2.062, 12.148], [9.978, 0.842, 7.647], [9.97, 1.032, 6.031], [5.452, 10.163, 7.747], [8.366, 7.775, 5.608], [2.672, 2.821, 10.246], [2.732, 6.909, 7.305], [1.599, 9.698, 10.929], [0.962, 0.732, 5.424], [5.883, 9.961, 17.472], [1.736, 9.459, 13.388], [2.521, 9.006, 12.054], [9.45, 2.54, 5.672], [2.49, 1.681, 7.161], [6.543, 9.964, 12.559], [7.912, 9.303, 5.949], [5.434, 9.986, 11.395], [6.196, 9.372, 10.049], [9.066, 6.73, 6.663], [6.854, 5.986, 11.89], [4.341, 6.862, 6.959], [4.889, 5.607, 6.054], [0.31, 9.356, 14.236], [9.337, 5.275, 5.981], [9.716, 3.787, 9.234], [4.642, 0.86, 10.989], [0.046, 7.358, 6.993], [2.343, 5.38, 10.304], [9.404, 4.992, 10.297], [7.828, 9.237, 7.583], [9.124, 9.417, 24.909], [3.365, 5.986, 22.733], [9.879, 4.989, 15.342], [-0.263, 0.668, 24.629], [6.456, 7.667, 26.0], [5.304, 2.417, 26.439], [3.865, 2.416, 24.919], [2.496, 9.409, 26.382], [1.257, 7.435, 16.962], [0.052, 5.918, 26.445], [3.242, 5.887, 17.935], [5.305, 5.921, 26.439], [3.626, 2.735, 16.046], [8.912, 2.645, 22.82], [6.456, 4.168, 26.005], [2.495, 5.912, 26.393], [3.656, 9.306, 22.833], [-0.262, 4.166, 24.632], [9.122, 2.418, 24.912], [2.289, 7.852, 22.322], [2.459, 0.666, 24.434], [4.985, 4.166, 24.623], [2.496, 2.408, 26.398], [0.365, 2.416, 16.281], [9.123, 5.918, 24.908], [3.681, 2.462, 22.828], [0.053, 2.415, 26.449], [8.746, 0.628, 21.109], [6.341, 2.615, 22.348], [1.374, 9.727, 21.954], [1.964, 0.855, 17.616], [5.012, 2.534, 20.758], [9.933, 5.882, 20.706], [8.2, 8.841, 18.438], [10.074, 9.404, 21.056], [4.986, 7.664, 24.614], [3.867, 5.914, 24.918], [2.462, 7.654, 24.433], [7.743, 2.421, 26.377], [7.471, 7.691, 22.324], [4.978, 2.69, 13.386], [8.265, 5.812, 18.936], [1.204, 7.663, 26.018], [1.203, 4.162, 26.025], [7.712, 4.167, 24.42], [3.241, 8.547, 17.981], [10.024, 2.362, 21.168], [7.712, 0.672, 24.42], [6.453, 0.668, 26.002], [8.802, 5.875, 22.625], [2.956, 0.607, 22.244], [7.744, 9.418, 26.37], [4.755, 5.987, 21.14], [1.995, 2.267, 13.908], [7.062, 0.627, 22.348], [2.46, 4.155, 24.441], [0.054, 9.415, 26.446], [3.869, 9.414, 24.911], [6.462, 9.31, 22.596], [1.205, 0.664, 26.02], [0.51, 7.301, 21.719], [-0.26, 7.668, 24.624], [7.472, 4.269, 22.325], [5.305, 9.417, 26.432], [7.744, 5.921, 26.372], [1.29, 2.122, 22.142], [7.714, 7.665, 24.417], [6.16, 7.452, 20.461], [6.163, 5.991, 22.618], [4.983, 0.668, 24.617], [2.295, 3.96, 22.359], [2.87, 8.794, 16.058], [3.666, 10.495, 15.544], [1.714, 1.811, 19.088], [7.29, 7.459, 18.908], [6.143, 4.575, 20.55], [2.146, 4.716, 15.715], [2.913, 3.27, 18.371], [4.506, 6.621, 14.104], [5.752, 6.938, 12.632], [6.647, 0.75, 15.039], [0.468, 3.088, 19.311], [7.835, 0.7, 13.457], [0.527, 4.473, 21.644], [0.823, 6.024, 19.222], [7.538, 8.744, 15.638], [8.728, 2.433, 14.489], [3.667, 4.222, 20.888], [8.33, 3.395, 17.257], [3.171, 5.192, 12.89], [3.109, 1.484, 20.268], [6.402, 2.264, 19.397], [5.09, 0.681, 21.516], [6.098, 9.653, 15.808], [1.002, 9.993, 15.613], [2.14, 1.286, 15.609], [0.889, 8.666, 19.438], [1.958, 7.429, 18.786], [8.755, 7.719, 20.665], [3.434, 3.601, 14.187], [9.428, 3.313, 15.836], [4.652, 5.001, 15.24], [9.584, 10.239, 13.632], [7.245, 3.972, 18.889], [9.076, 9.184, 22.795], [-0.042, 7.781, 14.454], [0.958, 6.291, 15.331], [5.453, 4.289, 17.759], [0.529, 0.712, 19.995], [8.661, 3.921, 20.561], [6.169, 7.082, 17.661], [3.763, 4.361, 17.163], [3.107, 7.251, 20.439], [4.821, 8.257, 15.272]]}, "run_times": ["melt and quench of 2 cells with the learned potential PET-MAD, 64 runs (186 atoms): 2,515 to 9,291 s each on 4 vCPUs (AMD EPYC, Intel Xeon).", "r²SCAN relaxation, 127 runs (186 atoms): 167 to 864 s each on 16 vCPUs (AMD EPYC, Intel Xeon).", "HSE06 single point, 4 runs (186 atoms): 613 to 890 s each on 16 vCPUs (AMD EPYC)."]}